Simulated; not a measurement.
{"material": "amorphous SiO₂/largely crystalline HfO₂ with an oxide layer of 75% Zr and 25% Sr", "family": "dipole layers between amorphous silica and largely crystalline hafnia", "design": {"dopant": "Sr", "codopant": "Zr", "share": 75}, "added_cations_1e14_per_cm2": {"Sr": 1.81, "Zr": 5.44}, "method": "Learned potentials made this structure. NEP89 quenched the two films, and PET-MAD relaxed them, and then, with every mass set to 25 u, melted the middle of the stack at 5000 K, held it at 3200 K for 4.5 ps, cooled it to 1400 K in 9 ps and then to 100 K, and relaxed it. r²SCAN at 500 eV (PAW, Γ point, dipole correction) then relaxed it for up to 12 steps, towards 0.12 eV/Å. Atoms tagged 0 stayed where the potentials put them, and those tagged 2 moved as one body. The undoped stacks' and crystalline oxides' values were calculated beforehand in the DFT code, with the same PAW files. A threshold shift is the vacuum step of a blank, which is the same stack with a layer of HfO₂, less this stack's.", "check_against_measurements": "This method missed its check: for six elements, differences between mean shifts were 0.32 V off, where 0.25 was allowed and predicting no change gives 0.44. That supports a large change's direction, and not its size. The other quantities are unchecked. Measured with Sr alone, in other stacks: the most negative of five caps of unknown dose (Kirsch et al., Applied Physics Letters, 2008), whose shifts were 0.25 to 0.6 V in size (Sivasubramani et al., VLSI Symposium 2007). No measured shift was compared for Zr.", "limits": "There is no silicon channel, gate metal or fixed charge, and the layer was put at the interface by hand. The potentials have no explicit long-range electrostatics. PET-MAD's energies favour large dipoles more than r²SCAN's do, so it probably exaggerates differences between layers. The slab's free faces can set its gap. The melt's height is fixed by an assumed volume for each oxide, which the added thickness mostly repeats.", "note": "This is one small glass. Its step scatters from glass to glass by 0.6 to 1.2 V, depending on the layer, so only the mean of many is a prediction. A state's shares are as the DFT code divides it among the atoms, and another division would give other shares.", "zero_of_the_shifts": "The blank only adds HfO₂ to HfO₂, which should shift nothing, yet its vacuum step lies 0.26 ± 0.05 V from that of the stack with no layer, for an unknown cause. So the zero of these shifts is unsure by about that much, and those from the blank were mostly more negative than the measured ones.", "threshold_shift_of_all_cells_V": {"mean": -0.429, "standard_error": 0.064, "cells": 127, "mean_from_the_stack_with_no_layer": -0.161}, "r2SCAN": {"vacuum_step_hafnia_less_silica_eV": -1.364, "slab_gap_eV": 4.106, "highest_filled_state_shares": {"O": 0.94, "Si": 0.01, "Hf": 0.03, "Zr": 0.01, "Sr": 0.0}, "lowest_empty_state_shares": {"O": 0.39, "Si": 0.0, "Hf": 0.6, "Zr": 0.01, "Sr": 0.0}, "threshold_shift_V": -1.021, "largest_force_left_eV_per_angstrom": 0.049, "dopants": {"Sr": {"effective_coordination_number": 6.22, "oxygen_bond_angstrom": 2.631, "share_of_its_oxygens_on_Si": 0.38, "share_of_its_oxygens_on_Hf": 0.38}, "Zr": {"effective_coordination_number": 5.0, "oxygen_bond_angstrom": 2.066, "share_of_its_oxygens_on_Si": 0.36, "share_of_its_oxygens_on_Hf": 0.48}}, "Si_O_Si_bridges": 43, "oxygens_on_one_Si": 10, "O_O_bonds": 0}, "structure_from_the_learned_potentials": {"cell_angstrom": [10.5, 10.5, 29.0], "elements": "O Si Si Si O O O Si O O O Si Si O Si O Si Si Si O Si O O Si O O O Si Si O O O O O Si O O Si O O Si O O O O Si O O Si O O O O Si O Si O O O Si Si O O Si O O O O O O O O Hf O O Hf O O O O Hf O O Hf Hf O Hf O O O Hf O Hf O O O O O Hf O Hf O O O Hf O O Hf O O Hf Hf O O Hf O O O O Hf Hf O O O O Hf O Hf O O Hf O O O Hf O O O Hf O Hf O O Hf Zr Zr O Zr O O O O O Zr O O O O O Zr O Sr Zr O O Sr", "tags": "1110001111100100011011100101100111000101100000110010101100000111001000012121221112122112221111122121211122121111212222112211112222121122222211211111111111111111111111", "positions_angstrom": [[4.633, 2.502, 11.836], [5.443, 3.514, 10.88], [6.444, 7.306, 9.056], [1.159, 3.825, 5.9], [6.919, 7.622, 5.915], [6.469, 1.469, 6.137], [10.321, 4.184, 9.908], [9.878, 4.009, 11.482], [9.656, 10.218, 12.218], [8.127, 0.194, 14.684], [3.966, 9.517, 11.423], [8.874, 3.632, 6.225], [10.361, 4.846, 8.4], [6.367, 1.947, 13.601], [3.841, 4.795, 5.704], [1.033, 4.197, 7.486], [7.846, 0.888, 6.814], [6.883, 1.152, 9.72], [4.58, 9.644, 9.919], [4.77, 3.497, 5.304], [7.291, 5.816, 11.458], [9.919, 0.992, 9.841], [1.123, 1.057, 13.217], [8.081, 8.376, 6.799], [1.217, 0.791, 8.136], [0.399, 4.234, 12.708], [1.856, 8.238, 7.317], [7.412, 1.719, 14.802], [0.559, 10.453, 9.366], [8.982, 2.022, 6.518], [10.392, 9.069, 8.769], [6.032, 4.789, 11.711], [5.459, 8.286, 9.86], [7.446, 7.234, 12.196], [2.26, 1.358, 7.034], [3.602, 4.779, 7.303], [3.718, 9.927, 8.527], [9.178, 0.982, 11.25], [2.317, 4.683, 5.111], [7.661, 0.528, 11.017], [4.764, 2.001, 13.368], [7.567, 8.204, 8.359], [1.594, 2.268, 5.885], [10.159, 4.002, 5.274], [4.715, 6.122, 5.382], [6.066, 3.047, 6.188], [4.038, 8.348, 14.001], [5.448, 0.487, 9.788], [0.318, 7.854, 7.793], [0.245, 6.421, 8.566], [1.319, 10.144, 10.801], [8.157, 9.908, 6.258], [4.138, 0.48, 13.56], [4.162, 3.597, 8.245], [9.403, 2.448, 11.871], [4.562, 9.468, 12.972], [7.372, 3.883, 5.663], [3.384, 2.216, 7.846], [7.768, 0.681, 8.4], [3.17, 9.232, 7.151], [5.41, 7.195, 6.392], [4.302, 3.977, 9.796], [7.167, 6.152, 9.88], [0.9, 10.13, 12.437], [5.585, 6.609, 7.907], [2.811, 0.039, 6.257], [6.681, 2.724, 10.114], [9.612, 7.793, 6.672], [8.996, 4.578, 7.548], [4.389, 8.449, 6.46], [5.712, 3.369, 7.76], [6.61, 1.781, 16.205], [4.2, 0.036, 23.46], [3.977, 2.996, 14.331], [5.672, 0.038, 22.075], [3.285, 10.39, 19.696], [2.908, 8.794, 23.832], [8.193, 7.036, 21.881], [7.315, 3.663, 18.251], [0.114, 1.222, 16.022], [1.11, 1.848, 17.767], [8.196, 3.537, 21.882], [7.001, 8.733, 20.114], [4.2, 3.537, 23.463], [6.784, 5.29, 22.367], [4.315, 8.644, 19.839], [0.452, 5.232, 18.148], [5.668, 7.038, 22.073], [0.101, 1.787, 23.883], [0.101, 8.788, 23.886], [6.266, 1.865, 18.195], [1.766, 5.283, 20.215], [8.644, 3.544, 19.779], [7.121, 1.785, 20.192], [1.643, 7.035, 18.246], [2.947, 0.038, 21.874], [5.348, 8.786, 23.888], [9.576, 8.624, 19.668], [9.452, 3.537, 23.463], [7.468, 8.935, 16.958], [1.534, 5.292, 22.361], [2.236, 1.784, 19.833], [4.566, 8.906, 16.586], [1.127, 3.858, 15.303], [1.538, 1.789, 22.36], [0.416, 7.04, 22.07], [10.31, 0.278, 18.422], [6.788, 1.787, 22.368], [4.801, 3.12, 18.89], [10.203, 3.316, 18.268], [5.726, 8.744, 18.235], [8.221, 7.063, 19.84], [5.672, 3.538, 22.076], [7.072, 5.28, 20.295], [1.536, 8.79, 22.359], [0.421, 0.039, 22.069], [0.099, 5.289, 23.886], [5.346, 5.288, 23.889], [9.578, 5.478, 19.602], [3.098, 3.701, 19.775], [9.45, 7.038, 23.463], [8.198, 0.031, 21.882], [4.327, 5.351, 19.968], [1.837, 8.832, 20.241], [7.194, 6.693, 18.137], [8.772, 0.272, 19.901], [2.945, 3.54, 21.879], [9.455, 0.035, 23.462], [8.159, 5.29, 23.836], [8.161, 1.79, 23.838], [0.684, 8.855, 18.468], [2.905, 5.293, 23.832], [5.039, 0.241, 18.66], [2.718, 1.939, 16.6], [6.786, 8.788, 22.366], [2.941, 7.047, 21.877], [0.42, 3.54, 22.07], [2.909, 1.79, 23.831], [4.197, 7.039, 23.461], [5.349, 1.787, 23.889], [3.142, 6.984, 19.693], [4.868, 4.744, 16.705], [8.159, 8.787, 23.839], [5.755, 5.1, 18.487], [8.194, 7.18, 16.232], [8.007, 8.939, 13.105], [1.242, 8.884, 13.33], [4.547, 7.051, 15.74], [8.678, 2.726, 14.651], [9.837, 5.96, 16.666], [2.894, 5.942, 15.391], [6.466, 6.678, 15.4], [8.906, 7.873, 14.454], [0.129, 2.594, 14.221], [2.166, 4.013, 17.963], [8.634, 4.984, 11.731], [10.156, 8.731, 16.715], [7.885, 0.589, 18.136], [9.689, 1.902, 20.375], [9.033, 10.376, 16.588], [6.168, 9.49, 12.982], [2.653, 10.224, 15.424], [3.182, 3.877, 15.93], [4.636, 6.922, 18.051], [2.204, 10.191, 18.017], [0.745, 6.332, 14.328]]}, "structure_after_r2SCAN": {"cell_angstrom": [10.5, 10.5, 29.0], "elements": "O Si Si Si O O O Si O O O Si Si O Si O Si Si Si O Si O O Si O O O Si Si O O O O O Si O O Si O O Si O O O O Si O O Si O O O O Si O Si O O O Si Si O O Si O O O O O O O O Hf O O Hf O O O O Hf O O Hf Hf O Hf O O O Hf O Hf O O O O O Hf O Hf O O O Hf O O Hf O O Hf Hf O O Hf O O O O Hf Hf O O O O Hf O Hf O O Hf O O O Hf O O O Hf O Hf O O Hf Zr Zr O Zr O O O O O Zr O O O O O Zr O Sr Zr O O Sr", "tags": "1110001111100100011011100101100111000101100000110010101100000111001000012121221112122112221111122121211122121111212222112211112222121122222211211111111111111111111111", "positions_angstrom": [[4.63, 2.471, 11.726], [5.461, 3.527, 10.844], [6.447, 7.3, 9.053], [1.159, 3.825, 5.9], [6.919, 7.622, 5.915], [6.469, 1.469, 6.137], [10.34, 4.182, 9.887], [9.899, 4.043, 11.454], [9.742, 10.248, 12.14], [8.224, 0.301, 14.48], [3.952, 9.548, 11.375], [8.874, 3.632, 6.225], [10.361, 4.846, 8.4], [6.459, 2.004, 13.397], [3.841, 4.795, 5.704], [1.033, 4.197, 7.486], [7.846, 0.888, 6.814], [6.902, 1.16, 9.72], [4.595, 9.646, 9.893], [4.77, 3.497, 5.304], [7.296, 5.816, 11.421], [9.934, 1.016, 9.799], [1.205, 1.137, 13.094], [8.081, 8.376, 6.799], [1.217, 0.791, 8.136], [0.45, 4.315, 12.63], [1.856, 8.238, 7.317], [7.499, 1.813, 14.612], [0.561, 10.457, 9.342], [8.982, 2.022, 6.518], [10.392, 9.069, 8.769], [6.034, 4.796, 11.698], [5.467, 8.283, 9.858], [7.476, 7.264, 12.089], [2.26, 1.358, 7.034], [3.602, 4.779, 7.303], [3.718, 9.927, 8.527], [9.225, 1.02, 11.217], [2.317, 4.683, 5.111], [7.708, 0.545, 11.011], [4.841, 2.014, 13.26], [7.567, 8.204, 8.359], [1.594, 2.268, 5.885], [10.159, 4.002, 5.274], [4.715, 6.122, 5.382], [6.066, 3.047, 6.188], [4.065, 8.342, 13.865], [5.484, 0.474, 9.769], [0.318, 7.854, 7.793], [0.245, 6.421, 8.566], [1.374, 10.168, 10.732], [8.157, 9.908, 6.258], [4.221, 0.505, 13.502], [4.162, 3.597, 8.245], [9.449, 2.479, 11.841], [4.601, 9.491, 12.891], [7.372, 3.883, 5.663], [3.384, 2.216, 7.846], [7.768, 0.681, 8.4], [3.17, 9.232, 7.151], [5.41, 7.195, 6.392], [4.315, 4.016, 9.779], [7.163, 6.114, 9.837], [0.976, 10.201, 12.357], [5.585, 6.609, 7.907], [2.811, 0.039, 6.257], [6.707, 2.737, 10.092], [9.612, 7.793, 6.672], [8.996, 4.578, 7.548], [4.389, 8.449, 6.46], [5.712, 3.369, 7.76], [6.65, 1.864, 15.983], [4.339, 0.153, 23.203], [4.101, 3.062, 14.195], [5.812, 0.154, 21.818], [3.402, 10.5, 19.457], [3.047, 8.91, 23.575], [8.332, 7.152, 21.623], [7.448, 3.756, 18.001], [0.227, 1.305, 15.821], [1.22, 1.947, 17.565], [8.335, 3.653, 21.625], [7.138, 8.846, 19.857], [4.339, 3.654, 23.205], [6.923, 5.406, 22.109], [4.44, 8.764, 19.593], [0.591, 5.341, 17.87], [5.806, 7.154, 21.816], [0.24, 1.903, 23.626], [0.24, 8.905, 23.628], [6.386, 1.962, 17.968], [1.905, 5.396, 19.968], [8.785, 3.663, 19.518], [7.251, 1.897, 19.94], [1.785, 7.138, 17.997], [3.086, 0.154, 21.617], [5.487, 8.902, 23.631], [9.698, 8.717, 19.409], [9.591, 3.653, 23.206], [7.624, 8.997, 16.701], [1.673, 5.408, 22.104], [2.354, 1.896, 19.609], [4.698, 8.995, 16.362], [1.215, 3.931, 15.211], [1.676, 1.905, 22.102], [0.555, 7.157, 21.813], [10.422, 0.362, 18.192], [6.926, 1.904, 22.111], [4.924, 3.235, 18.623], [10.34, 3.438, 18.028], [5.847, 8.882, 17.988], [8.351, 7.17, 19.583], [5.811, 3.654, 21.818], [7.208, 5.39, 20.04], [1.676, 8.906, 22.101], [0.56, 0.155, 21.812], [0.238, 5.405, 23.628], [5.485, 5.405, 23.631], [9.714, 5.608, 19.316], [3.231, 3.815, 19.535], [9.589, 7.154, 23.205], [8.337, 0.148, 21.625], [4.462, 5.454, 19.734], [1.968, 8.94, 19.995], [7.341, 6.764, 17.879], [8.89, 0.372, 19.645], [3.084, 3.656, 21.621], [9.594, 0.151, 23.204], [8.298, 5.406, 23.579], [8.3, 1.906, 23.58], [0.812, 8.945, 18.232], [3.044, 5.41, 23.575], [5.151, 0.358, 18.435], [2.828, 2.019, 16.424], [6.925, 8.904, 22.108], [3.08, 7.163, 21.619], [0.559, 3.656, 21.813], [3.048, 1.907, 23.574], [4.336, 7.156, 23.204], [5.488, 1.904, 23.631], [3.286, 7.094, 19.448], [4.993, 4.906, 16.463], [8.298, 8.903, 23.581], [5.892, 5.197, 18.259], [8.276, 7.218, 15.976], [8.049, 9.003, 12.933], [1.338, 8.966, 13.254], [4.649, 7.088, 15.563], [8.748, 2.844, 14.533], [9.974, 6.086, 16.408], [2.974, 6.011, 15.204], [6.568, 6.78, 15.116], [9.032, 7.98, 14.242], [0.214, 2.681, 14.126], [2.313, 4.131, 17.745], [8.632, 4.98, 11.7], [10.374, 8.859, 16.441], [7.984, 0.657, 17.882], [9.808, 2.01, 20.105], [9.168, 10.436, 16.354], [6.2, 9.521, 12.855], [2.684, 10.274, 15.286], [3.289, 3.974, 15.758], [4.788, 7.035, 17.843], [2.315, 10.293, 17.794], [0.88, 6.543, 14.121]]}, "run_times": ["melt and quench of 2 cells with the learned potential PET-MAD, 64 runs (166 atoms): 2,000 to 5,212 s each on 4 vCPUs (AMD EPYC, Intel Xeon).", "r²SCAN relaxation, 128 runs (166 atoms): 101 to 847 s each on 16 vCPUs (AMD EPYC, Intel Xeon).", "HSE06 single point, 4 runs (166 atoms): 490 to 643 s each on 16 vCPUs (AMD EPYC)."]}